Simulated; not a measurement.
{"formula": "YPdGa5", "space_group": "P4/mmm", "property": "electric field gradients and quadrupole couplings", "method": {"name": "r²SCAN", "program": "our DFT code", "known_error": "In our tests on 74 crystals, 83 quadrupole couplings of various elements lay typically 10% from the measured ones, and within 25% four times in five, though small ones can be far off."}, "notes": ["The gradients are for atoms at rest. Vzz is the tensor's principal value of largest size. A coupling is the size of eQVzz/h, for the isotope's tabulated quadrupole moment Q (Stone, IAEA, INDC(NDS)-0833, 2021). A site's number counts its element's sites in the structure's order.", "The gradient at Pd is what is left of large parts that cancel. In our repeats of gradients over 0.3 × 10²¹ V/m² that passed our other checks, our DFT code's and VASP's sizes differed by over a quarter at 3 of 36 sites of Pd and 12 of 55 of Pt."], "caution": "Some of these results are doubtful; see the notes after them.", "values": {"sites": {"Y": {"Vzz_1e21_V_per_m2": -1.53, "asymmetry": 0.0}, "Pd": {"Vzz_1e21_V_per_m2": -0.9, "asymmetry": 0.0, "isotope": "105Pd", "quadrupole_coupling_size_MHz": 14.4, "highest_NQR_line_MHz": 4.33}, "Ga1": {"Vzz_1e21_V_per_m2": 4.4, "asymmetry": 0.0, "Vzz_axis": "along c", "isotope": "69Ga", "quadrupole_coupling_size_MHz": 18.2, "highest_NQR_line_MHz": 9.09}, "Ga2": {"Vzz_1e21_V_per_m2": 11.1, "asymmetry": 0.32, "Vzz_axis": "at right angles to c", "isotope": "69Ga", "quadrupole_coupling_size_MHz": 45.7, "highest_NQR_line_MHz": 23.2}}}, "structure": {"cell": {"a": 4.351, "c": 6.793}, "sites": [["Y", "1a", 0, 0, 0], ["Pd", "1b", 0, 0, 0.5], ["Ga", "1c", 0.5, 0.5, 0], ["Ga", "4i", 0, 0.5, 0.2982]], "relaxed_in": "r²SCAN", "starting_structure": "a calculated one from the Alexandria database"}, "ground_state": {"method": "r²SCAN", "program": "our DFT code", "energy_above_hull_meV_per_atom": 25, "magnetic_order": "none"}, "notes_on_the_results": {"notes": ["By Löwdin's projections, Ga1's p orbital along the axis of Vzz holds 0.63 electrons, and the two across it 0.72 each on average; Ga2's p orbital along the axis of Vzz holds 0.51 electrons, and the two across it 0.75 each on average. These counts move charge from anions to cations, so they compare only between sites with like neighbours, and to about 0.03 electron. In our tests such counts followed large changes of a gradient, but not always those of about 10%.", "At Y and Pd, a coarser mesh of k-points may change the gradient by up to a quarter, or by 0.04 × 10²¹ V/m² where it is small."]}, "run_times": {"this_property": ["Our DFT code, r²SCAN single point with electric field gradients (7 atoms, 3,072 k-points): 16 s on 16 vCPUs (AMD EPYC).", "Our DFT code, r²SCAN single point with electric field gradients (7 atoms, 1,440 k-points): 24 s on 4 vCPUs (AMD EPYC).", "Our DFT code, r²SCAN single point (7 atoms, 640 k-points): 21 s on 4 vCPUs (AMD EPYC).", "Together these used 7.3 vCPU-minutes."]}}